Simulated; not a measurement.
{"formula": "CsTlHg2Se4", "space_group": "I222", "property": "orbital make-up of the electronic states", "method": {"name": "r²SCAN+rVV10, with Löwdin's projections of the states", "program": "our DFT code", "known_error": "In our tests on 61 crystals, our DFT code and VASP agreed within 0.05 eV on a centre and 1 point on a share nine times in ten, but another choice of orbitals often changes a share by 10 to 60% of itself, and typically moves a centre by 0.1 eV, or by 0.3 for an early metal's d and 0.7 for a metal's p."}, "notes": ["Our DFT code projects the states on free atoms' orbitals, made orthogonal by Löwdin's method, and our own script averages over energy, so counts and shares are approximate.", "A shell's centre is the mean energy of the middle 80% of its filled states, over all its element's atoms, and its marks are the means around their 10% and 90% points. Its count includes its share of the bonds, so a formally empty shell has one too.", "Energies are from the valence-band top, and states are counted down to −17 eV. A shell may have gaps between its marks, so its centre is a mean and needn't be a level. Weight in a distant band can pull a mark far out, and the centre too.", "The shares of the highest filled and the lowest empty state are means over any states that are degenerate with them. Those within 0.3 eV can differ, since a flatter band nearby can outweigh that state.", "The empty d shell of Cs isn't projected on, so the other atoms' shares take in part of that weight.", "These states are calculated without spin–orbit coupling, which would split Cs 5p, Hg 5d, Se 4p and Tl 6p.", "The remaining notes are on the crystal's structure and ground state.", "The gap in r²SCAN+rVV10 is typically 20 to 30% too narrow, by our tests."], "caution": "Some of these results are doubtful; see the notes after them.", "structure": {"cell": {"a": 6.952, "b": 8.431, "c": 9.127}, "sites": [["Cs", "2a", 0, 0, 0], ["Tl", "2c", 0, 0, 0.5], ["Hg", "4j", 0, 0.5, 0.1773], ["Se", "8k", 0.2218, 0.1822, 0.329]], "relaxed_in": "r²SCAN+rVV10", "starting_structure": "a calculated one from the Alexandria database"}, "values": {"filled_shells": {"Cs 5p": {"electrons_per_atom": 6.0, "centre_eV": -7.06, "lower_mark_eV": -7.2, "upper_mark_eV": -6.6}, "Tl 6s": {"electrons_per_atom": 1.2, "centre_eV": -5.8, "lower_mark_eV": -11.1, "upper_mark_eV": -4.7}, "Tl 6p": {"electrons_per_atom": 1.6, "centre_eV": null, "lower_mark_eV": null, "upper_mark_eV": -1.0}, "Hg 5d": {"electrons_per_atom": 9.9, "centre_eV": -6.36, "lower_mark_eV": -6.8, "upper_mark_eV": -5.7}, "Se 4p": {"electrons_per_atom": 4.7, "centre_eV": -1.36, "lower_mark_eV": -4.8, "upper_mark_eV": -0.2}}, "shares_within_0.3_eV_of_the_valence_band_top_percent": {"Se 4p": 94, "Hg 5d": 2, "Tl 6p": 1, "the rest": 4}, "shares_within_0.3_eV_of_the_conduction_band_bottom_percent": {"Se 4p": 44, "Tl 6s": 11, "Hg 5d": 4, "the rest": 41}, "shares_of_the_highest_filled_state_percent": {"Se 4p": 94, "Hg 5d": 3, "the rest": 4}, "shares_of_the_lowest_empty_state_percent": {"Se 4p": 41, "Tl 6s": 9, "Hg 5d": 5, "the rest": 46}}, "ground_state": {"method": "r²SCAN+rVV10", "program": "our DFT code", "energy_above_hull_meV_per_atom": 15, "magnetic_order": "none"}, "notes_on_the_results": {"notes": ["Part of Tl 6p lies far down, among the s bands, which pull its lower mark down to −12.5 eV, and can pull its centre too, which comes out at −4.52 eV, so neither is given as a value.", "The highest energy at which Cs 5p holds most of the states is −6.93 eV, with no empty range between that and the next filled states.", "The rest of the states lies in shells that aren't named, such as most elements' outer s, or in no orbital, as between the atoms. At the conduction-band bottom it is so large that the named shells are a poor description. Most metals' empty p shells aren't projected on, so their neighbours' counts and shares take in part of that weight."]}, "run_times": {"this_property": ["Our DFT code, r²SCAN+rVV10 single point with density of states (8 atoms, 5×5×5 k-mesh, 10×10×10 k-mesh for the density of states): 35 s on 16 vCPUs (AMD EPYC)."]}}